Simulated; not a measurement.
{"formula": "HgGeBr4", "space_group": "C2/m", "property": "one free layer's structure and bands, and the energy to peel it off the crystal", "method": {"name": "r²SCAN+rVV10, with HSE06 for the gap that is marked so", "program": "dft", "known_error": "In our tests its exfoliation energies lay within the wide scatter of measurements for three crystals and 35% under the one measurement for a fourth, the gaps of 11 monolayers were on average a fifth narrower than tunnelling spectra give on a substrate (which itself narrows them), and the ionisation energies of three dichalcogenides were within 0.15 eV of the usual values on a substrate, so that with the narrow gaps their affinities came out 0.4 to 0.6 eV too large, while wide-gap BN's ionisation energy was 1.5 eV too small. Those tests were all without HSE06."}, "notes": ["Here k is in the reciprocal vectors of the layer's cell.", "The layer's other figures leave out spin–orbit coupling.", "The shortest contact between the crystal's layers is Br–Br.", "The layer was relaxed with about 14 Å of vacuum between its images, keeping its symmetry, and wasn't tested for distortions or unstable vibrations. Its cell is converged to about 0.3% by its stress, with any steps made between relaxations in fixed cells.", "The space group and the ground state are the bulk crystal's, as are the sizes of the errors in the later notes, though their warnings about the method hold for the layer too.", "The remaining notes are on the crystal's structure and ground state.", "The gap of a halide in r²SCAN+rVV10 is typically 25 to 35% too narrow, by our tests."], "caution": "Some of these results are doubtful; see the notes after them.", "values": {"exfoliation_energy_meV_per_Å2": 12.8, "exfoliation_energy_meV_per_atom": 60, "exfoliation_energy_from_a_better_stacking_meV_per_Å2": 13.1, "layer_band_gap_eV": 1.97, "layer_gap_is_direct": false, "layer_least_direct_gap_eV": 2.44, "layer_valence_top_at": "a point near k = (0.17, 0.49)", "layer_conduction_bottom_at": "Γ", "layer_band_gap_hse06_eV": 2.57, "layer_band_gap_with_spin_orbit_eV": 1.97, "layer_ionisation_energy_eV": 6.66, "layer_electron_affinity_eV": 4.7, "layer_magnetic_order": "none", "layer_thickness_between_outermost_nuclei_Å": 3.25, "layer_strain_when_freed_percent": {"least": -0.2, "greatest": 0.0}, "layer_spacing_in_the_crystal_Å": 6.31, "shortest_contact_between_layers_Å": 3.85}, "structure": {"free_layer": {"layer_group_in_its_standard_setting": "p2/m11", "cell": {"a": 4.005, "b": 6.94, "gamma": 90.0}, "columns": ["element", "x", "y", "height_Å"], "atoms": [["Hg", 0.0, 0.0, 0.0], ["Ge", 0.5, 0.5, 0.0], ["Br", 0.0, 0.6626, -1.623], ["Br", 0.5, 0.1654, -1.609], ["Br", 0.5, 0.8346, 1.609], ["Br", 0.0, 0.3374, 1.623]], "relaxed_in": "r²SCAN+rVV10"}, "bulk_crystal": {"cell": {"a": 14.347, "b": 4.011, "c": 6.94, "beta": 118.46}, "sites": [["Hg", "2a", 0, 0, 0], ["Ge", "2d", 0, 0.5, 0.5], ["Br", "4i", 0.1282, 0, 0.4635], ["Br", "4i", 0.3724, 0, 0.0401]], "relaxed_in": "r²SCAN+rVV10", "starting_structure": "a calculated one from the Alexandria database"}}, "ground_state": {"method": "r²SCAN+rVV10", "program": "dft", "energy_above_hull_meV_per_atom": 59, "magnetic_order": "none"}, "notes_on_the_results": {"notes": ["By an estimate from runs of rigid layers, the crystal would gain 0.3 meV/Å² by sliding its layers to another stacking.", "Where the edges lie is less sure than the gap, since other valleys may come close.", "In HSE06, by the DFT code, at the same positions and without spin–orbit coupling, the layer's gap is 2.57 eV, indirect by 0.50 eV. The crystal's gap in HSE06 is 2.15 eV.", "In the DFT code's r²SCAN+rVV10, the layer's gap is 1.97 eV with spin–orbit coupling and 1.97 eV without."]}, "run_times": {"this_property": ["r²SCAN+rVV10 single point, 10 runs (6 atoms): from 10 s to 14 s (both of those: 120 k-points) on 4 vCPUs (Intel Xeon), summing to 1.9 min.", "r²SCAN+rVV10 relaxation in a fixed cell, 4 runs (6 atoms, 24 k-points, cell with vacuum): from 9 s to 13 s (both of those: 4 steps) on 4 vCPUs, summing to 45 s.", "r²SCAN+rVV10 single point with band energies, 2 runs (6 atoms, bands at 52 k-points, cell with vacuum): 10 s (24 k-points) and 12 s (18 k-points) on 16 vCPUs (Intel Xeon).", "r²SCAN+rVV10 single point with band energies, 6 runs (6 atoms, cell with vacuum): from 13 s (24 k-points, bands at 43 k-points) to 20 s (24 k-points, bands at 23 k-points) on 4 vCPUs, summing to 91 s.", "HSE06 single point with band energies, 2 runs (6 atoms): 9 s (18 k-points, bands at 3 k-points, cell with vacuum) and 17 s (48 k-points, bands at 7 k-points) on 16 vCPUs.", "r²SCAN+rVV10+SOC single point with band energies (6 atoms, 16 k-points, bands at 16 k-points, cell with vacuum): 17 s on 16 vCPUs (Intel Xeon).", "Together these used 34 vCPU-minutes."]}}